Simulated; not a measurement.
{"formula": "YbV(AsO4)2", "space_group": "C2/m", "property": "orbital make-up of the electronic states", "method": {"name": "r²SCAN+U (U = 1 eV on V), with Löwdin's projections of the states", "program": "our DFT code", "known_error": "In our tests on eleven compounds of Cr to Ni, VASP's U, which acts on other orbitals than our DFT code's, gave the d states 1 to 9 points more of the valence edge, in one made the lowest empty state another band's, and moved the d states' centre up by up to 0.4 eV and the anion's p down by up to 0.6 in the five where those were compared, while another choice of orbitals often changes a share by 10 to 60% of itself."}, "notes": ["Our DFT code projects the states on free atoms' orbitals, made orthogonal by Löwdin's method, and our own script averages over energy, so counts and shares are approximate.", "A shell's centre is the mean energy of the middle 80% of its filled states, over all its element's atoms, and its marks are the means around their 10% and 90% points. Its count includes its share of the bonds, so a formally empty shell has one too.", "What a shell has below the lowest energy that is counted, as in the 2s bands of N, O and F, is left out, so its count can be short.", "Energies are from the Fermi level, and states are counted down to −12 eV, or −17 for As 4s. A shell may have gaps between its marks, so its centre is a mean and needn't be a level. Weight in a distant band can pull a mark far out, and the centre too.", "The U lowers the filled states of the shell that it acts on and raises the empty ones, so these figures depend on its size.", "Densities of states are of both spins, and are converged to about 5%, except beside narrow peaks and in dips. Those at the Fermi level are averaged over about 0.1 eV, so beside a steep edge they take in its tail.", "The rest of the states lies in shells that aren't named, such as most elements' outer s, or in no orbital, as between the atoms. Most metals' empty p shells aren't projected on, so their neighbours' counts and shares take in part of that weight.", "The d shell of Yb is wide enough to take in part of the neighbours' states, so its weight in the filled states and at the Fermi level can be too high.", "These states are calculated without spin–orbit coupling, which would split Yb 4f.", "The remaining notes are on the crystal's structure and ground state.", "r²SCAN binds trivalent Yb too weakly, by about 0.6 eV for each Yb atom beyond its usual error, and divalent YbCl₂ by 0.4, in our tests against measurement. It also puts Yb's filled 4f levels too high, which narrows the gap of a compound of divalent Yb or closes it.", "r²SCAN+U can choose the wrong magnetic order, or give one to a crystal that really has none."], "caution": "The crystal's structure or ground state is in some doubt; see the notes after the results.", "structure": {"cell": {"a": 8.027, "b": 5.529, "c": 6.858, "beta": 91.59}, "sites": [["Yb", "2a", 0, 0, 0], ["V", "2c", 0, 0, 0.5], ["As", "4i", 0.3622, 0, 0.7308], ["O", "4i", 0.2362, 0, 0.5313], ["O", "4i", 0.2741, 0, 0.9472], ["O", "8j", 0.0183, 0.2441, 0.2758]], "relaxed_in": "r²SCAN+U (U = 1 eV on V)", "starting_structure": "a calculated one from the Alexandria database"}, "values": {"filled_shells": {"Yb 5d": {"electrons_per_atom": 1.0, "centre_eV": -4.82, "lower_mark_eV": -7.7, "upper_mark_eV": -2.9}, "Yb 4f": {"electrons_per_atom": 13.2, "centre_eV": -1.72, "lower_mark_eV": -2.7, "upper_mark_eV": -1.0}, "V 3d": {"electrons_per_atom": 3.0, "centre_eV": -2.68, "lower_mark_eV": -6.7, "upper_mark_eV": -0.2}, "As 4s": {"electrons_per_atom": 0.5, "centre_eV": -10.13, "lower_mark_eV": -10.4, "upper_mark_eV": -8.6}, "As 4p": {"electrons_per_atom": 1.2, "centre_eV": -6.51, "lower_mark_eV": -7.3, "upper_mark_eV": -4.4}, "O 2p": {"electrons_per_atom": 4.9, "centre_eV": -4.22, "lower_mark_eV": -7.5, "upper_mark_eV": -2.3}}, "states_at_the_fermi_level_per_eV_per_atom": 0.55, "mean_states_per_eV_per_atom_in_ranges_from_the_fermi_level": {"−1.5 to 0 eV": 0.33, "−0.3 to 0 eV": 0.27, "0 to 0.3 eV": 0.26, "0 to 1.5 eV": 0.095}, "shares_at_the_fermi_level_percent": {"Yb 4f": 71, "V 3d": 19, "O 2p": 8, "the rest": 1}, "states_at_the_fermi_level_per_eV_per_atom_of_its_element": {"Yb 5d": 0.007, "Yb 4f": 4.63, "V 3d": 1.26, "As 4s": 0.006, "As 4p": 0.011, "O 2p": 0.069}}, "ground_state": {"method": "r²SCAN+U", "program": "our DFT code", "energy_above_hull_meV_per_atom": 36, "magnetic_order": "ferrimagnetic", "kind_of_order_is_decided_in_this_method": false}, "notes_on_the_results": {"notes": ["Within 1.5 eV of the Fermi level the density of states, per eV and atom and averaged over about 0.1 eV, is highest (1.07) at −1.00 eV. It stays above half of that from −1.13 to −0.88 eV. Unaveraged, it is under 0.002, as in a gap or a very light band, from about +0.20 to +1.35 eV.", "The remaining notes are on the crystal's structure and ground state.", "The magnetic order is undecided, since the lowest states are too close to rank with confidence.", "The electrons with a U may settle in several states, and this is the lowest that a search found in this cell.", "The ground state's Fermi level lies about 0.1 eV below a gap of about 1.3 eV, with 1 hole between them for every 12 atoms.", "The crystal comes out as a metal with its U, which suits insulators: a U favours moments, and an order of charges or orbitals that would open a gap can be missed."]}, "run_times": {"this_property": ["Our DFT code, r²SCAN+U single point with density of states (12 atoms, 320 k-points, 2,250-point k-mesh for the density of states, spin-polarised): 5.5 min on 16 vCPUs (Intel Xeon)."]}}